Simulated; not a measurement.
{"formula": "BaLaPd2Sb2", "space_group": "P-3m1", "property": "electric field gradients and quadrupole couplings", "method": {"name": "r²SCAN+rVV10", "program": "our DFT code", "known_error": "In our tests on 74 crystals, 83 quadrupole couplings of various elements lay typically 10% from the measured ones, and within 25% four times in five, though small ones can be far off."}, "notes": ["The gradients are for atoms at rest. Vzz is the tensor's principal value of largest size. A coupling is the size of eQVzz/h, for the isotope's tabulated quadrupole moment Q (Stone, IAEA, INDC(NDS)-0833, 2021).", "Spin–orbit coupling is left out, which can move the gradients at and beside Sb. In our tests it moved some heavy elements' by next to nothing, and Bi's in Bi₂Se₃ by over half.", "The gradient at Pd is what is left of large parts that cancel. In our repeats of gradients over 0.3 × 10²¹ V/m² that passed our other checks, our DFT code's and VASP's sizes differed by over a quarter at 3 of 36 sites of Pd and 12 of 55 of Pt."], "caution": "Some of these results are doubtful; see the notes after them.", "values": {"sites": {"Ba": {"Vzz_1e21_V_per_m2": -5.21, "asymmetry": 0.0, "isotope": "137Ba", "quadrupole_coupling_size_MHz": 29.8, "highest_NQR_line_MHz": 14.9}, "La": {"Vzz_1e21_V_per_m2": -0.91, "asymmetry": 0.0, "isotope": "139La", "quadrupole_coupling_size_MHz": 4.51, "highest_NQR_line_MHz": 0.966}, "Pd": {"Vzz_1e21_V_per_m2": 8.5, "asymmetry": 0.0, "isotope": "105Pd", "quadrupole_coupling_size_MHz": 136, "highest_NQR_line_MHz": 40.7}, "Sb": {"Vzz_1e21_V_per_m2": -15.1, "asymmetry": 0.0, "Vzz_axis": "along c", "isotope": "121Sb", "quadrupole_coupling_size_MHz": 198, "highest_NQR_line_MHz": 59.3}}}, "structure": {"cell": {"a": 4.591, "c": 9.035}, "sites": [["Ba", "1a", 0, 0, 0], ["La", "1b", 0, 0, 0.5], ["Pd", "2d", "1/3", "2/3", 0.2753], ["Sb", "2d", "1/3", "2/3", 0.733]], "relaxed_in": "r²SCAN+rVV10", "starting_structure": "a calculated one from the Open Quantum Materials Database"}, "ground_state": {"method": "r²SCAN+rVV10", "program": "our DFT code", "energy_above_hull_meV_per_atom": 0, "magnetic_order": "none"}, "notes_on_the_results": {"notes": ["By Löwdin's projections, Sb's p orbital along the axis of Vzz holds 1.39 electrons, and the two across it 1.20 each on average. These counts move charge from anions to cations, so they compare only between sites with like neighbours, and to about 0.03 electron. In our tests an imbalance of under 0.2 electron followed the gradient poorly.", "At Ba, La and Pd, a coarser mesh of k-points may change the gradient by up to a quarter, or by 0.04 × 10²¹ V/m² where it is small."]}, "run_times": {"this_property": ["Our DFT code, r²SCAN+rVV10 single point with electric field gradients, 2 runs (6 atoms): 10 s (1,344 k-points) and 14 s (2,916 k-points) on 16 vCPUs (AMD EPYC).", "Our DFT code, r²SCAN+rVV10 single point (6 atoms, 576 k-points): 22 s on 4 vCPUs (AMD EPYC).", "Together these used 7.9 vCPU-minutes."]}}